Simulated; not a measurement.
{"formula": "ErAuSn", "space_group": "F-43m", "property": "surface energy and band edges", "of": {"face": "(1 0 0)", "terminations": ["Au, with ErSn at 1.66 Å beneath it as cut", "ErSn, with Au at 1.66 Å beneath it as cut"]}, "method": {"name": "r²SCAN on a slab", "program": "our DFT code"}, "notes": ["The cut breaks 9.1 Au–Sn (2.87 Å), 9.1 Er–Au (2.87 Å) and 9.1 Er–Sn (3.32 Å) bonds per nm², for the two new faces together.", "The slab's two sides differ, so its energy and stress are their means, and any pair of numbers is in the order of the terminations.", "The slab is bare and stoichiometric. A learned potential (PET-OMat) chose its cut.", "The values leave out spin–orbit coupling.", "The remaining notes are on the crystal's structure and ground state.", "Er is calculated as trivalent, with its 4f electrons held in the core, so their moment and levels are left out. Its PAW file is pslibrary's, regenerated with an added f projector that was set by agreement with VASP.", "In an intermetallic compound, boride, carbide or silicide of a transition metal, the gap in r²SCAN can be too wide as well as too narrow.", "With spin–orbit coupling a gap in r²SCAN is usually too narrow, so it needn't be nearer the real one than the gap without.", "The ground state's values with spin–orbit coupling are our DFT code's without it, plus the changes that VASP finds in r²SCAN, since our DFT code can't add it with our PAW files that hold 4f electrons in the core."], "caution": "Some of these results are doubtful; see the notes after them.", "structure": {"cell": {"a": 6.639}, "sites": [["Er", "4a", 0, 0, 0], ["Au", "4c", 0.25, 0.25, 0.25], ["Sn", "4b", 0.5, 0.5, 0.5]], "relaxed_in": "r²SCAN", "starting_structure": "a measured one from the Crystallography Open Database", "slab": {"atoms": 21, "thickness_A": 23.2, "surface_cell": {"a": 4.69, "b": 4.69, "gamma": 90.0}}}, "values": {"mean_surface_energy_J_per_m2": null, "ionisation_energy_eV": null, "electron_affinity_eV": null}, "ground_state": {"method": "r²SCAN", "program": "our DFT code", "energy_above_hull_meV_per_atom": 0, "magnetic_order_without_4f_moments": "none"}, "notes_on_the_results": {"notes": ["As cut, the slab seems to have an electric field inside, from a polar cut or from charge that passes between its sides, and it wasn't relaxed. Another termination of this face needn't have one. Such a field tilts a slab's levels, and makes its energy depend on its thickness. So its figures are unreliable, and none is given as a value."], "on_the_method": {"known_error": "None applies, since it gives no value."}}, "run_times": {"this_property": ["The learned potential PET-OMat, first guess at the structure, which DFT may not use (3 atoms): 8 s on 4 vCPUs (AMD EPYC).", "The learned potential PET-OMat, screening and relaxations of candidate slabs, 4 runs (at most 128 atoms): from 27 s (1 face) to 1.7 min (8 faces) on 16 vCPUs (AMD EPYC), summing to 3.8 min.", "Our DFT code, r²SCAN single point, 13 runs: from 10 s (3 atoms, 324 k-points) to 94 s (3 atoms, 3,024 k-points) on 4 vCPUs (AMD EPYC), summing to 8.7 min.", "Our DFT code, r²SCAN single point, 14 runs: from 27 s (30 atoms, 25 k-points, cell with vacuum) to 7.8 min (66 atoms, 48 k-points, cell with vacuum) on 16 vCPUs (AMD EPYC), summing to 29 min.", "Our DFT code, r²SCAN relaxation in a fixed cell, 8 runs (cell with vacuum): from 31 s (30 atoms, 16 k-points, 5 steps) to 3.7 min (66 atoms, 24 k-points, 4 steps) on 16 vCPUs (AMD EPYC), summing to 11 min.", "Our DFT code, r²SCAN single point with band energies (42 atoms, 25 k-points, bands at 16 k-points, cell with vacuum): 44 s on 16 vCPUs (AMD EPYC).", "Our DFT code, r²SCAN single point with band energies (3 atoms, 6×6×6 k-mesh, bands at 1 k-point): 5 s on 4 vCPUs (AMD EPYC).", "Our DFT code, HSE06 single point, 3 runs: from 9 s (3 atoms, 6×6×6 k-mesh) to 21 min (21 atoms, 20 k-points, cell with vacuum) on 16 vCPUs (AMD EPYC), summing to 34 min.", "Our DFT code, HSE06 single point (48 atoms, 10 k-points, cell with vacuum): 76 min on 32 vCPUs (AMD EPYC).", "Together these used 62 vCPU-hours.", "These runs were for 6 cuts of its faces together."]}}